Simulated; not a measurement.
{"step": "Al(C2H5)(CH3)* → Al(CH3)* + C2H5*", "face": "D0₂₃-ZrAl₃(110)", "about": "Part of a network of reactions for the thermal atomic layer deposition of ZrAl3 on itself. The slab was cut from the crystal at rev-vdW-DF2's lattice (a = 4.007, c = 17.296 Å), and is 8.6 Å thick, with its lowest 57% of atoms held and Al outermost. In rev-vdW-DF2 it had the lowest surface energy of 26 endings of 5 low-index faces that aren't polar, each in its smallest cell, at chemical potentials midway between those of the film's equilibria with its two neighbouring solids. In rev-vdW-DF2's tests of this slab with Cl, CO and an adatom, a finer k-mesh than the energies' moved an energy of adsorption by up to 0.03 eV (1.9%), a wider cell (where the site was the same) by 0.01 eV (0.7%), and more held layers by 0.05 eV (3.6%), where the percentages are of those energies' mean size. The film is taken to be this form of the crystal, though it may grow in another, or be amorphous.", "method": "Plane-wave PAW DFT in our DFT code. rev-vdW-DF2 made the structures and vibrations, from starts that learned potentials proposed, and r²SCAN+rVV10, optB88-vdW and RPBE are single points on those structures. optB88-vdW is close kin to rev-vdW-DF2, so their agreement shows little, and RPBE has no dispersion, so it binds large fragments too weakly. A star marks what is adsorbed. Each fragment is alone in its cell on a clean face, where a film that grows is crowded and rough. Energies are electronic, with no zero-point energy unless they say so. The slab is Al66Zr18, with its lowest 48 atoms held, in a cell of 1.47 nm² by 25 Å, with a dipole correction. Its k-mesh is 2×2 shifted for structures and 3×3 shifted for energies, which are extrapolated from a Gaussian smearing of 0.2 eV. Each energy had a search for lower electronic states. rev-vdW-DF2's also tested for a magnet, and the other methods have spin only where it found one. Wavenumbers are with the slab held still, so by the reduced mass the stretch of a bond to one of its atoms is too low, by up to about half where that atom is much the lighter. Reactants and products are each at their lowest found, and apart, from runs that aren't among those timed here. Atoms count as bonded within 1.22 times the sum of their covalent radii plus 0.1 Å, and hollows of different stacking aren't told apart.", "search": "The learned potential PET-MAD began 18 scans and 40 guesses with the bonds half made, and refined the lowest, which it also tried at 24 other places. Another learned potential climbed from 32 copies of the lowest tops. DFT tried 1 of the lowest paths, and a lower one may exist. Moves between sites and conformers are taken to be faster than the step. One calculator jumped between all these structures, which is the likely cause of any warning on its trajectory's energy.", "known_errors": ["Against 15 barriers of small molecules on Ru, Rh, Ir and NiAl, derived from measurements (three are those of functionals that match molecular beams, one of them RPBE), the mean absolute error was 0.41 eV (46% of the mean size) in rev-vdW-DF2, 0.50 (55%) in r²SCAN+rVV10, 0.35 (39%) in optB88-vdW and 0.16 (18%) in RPBE. On average rev-vdW-DF2 put the 7 from the gas 0.56 eV (77%) too low, the 5 splittings on the surface 0.29 eV (31%) too low and the 3 recombinations 0.28 eV (22%) too high. In rev-vdW-DF2, 29 differences between them of over 0.2 eV (0.87 on average) were 58% off, and 86% had the right sign. So rev-vdW-DF2 missed our pass mark (0.2 eV and 25%, with differences under 50% off and 85% right in sign). RPBE met it. Trends between faces are barely tested. No measured case had a halogen, a precursor or a large ligand, or was on Mo or a silicide.", "In all 26 whole reactions that were checked against tabulated enthalpies (of metal halides, carbonyls and RuO₄), all four methods put the way from the gaseous precursor to the film too far uphill, by a mean 1.6 to 1.9 eV a molecule (47% to 57% of the mean size). Their spread doesn't show this error, and how it's shared among the steps is unknown.", "A random 162 steps were searched again on PET-MAD alone, about three times as hard and from another seed. In rev-vdW-DF2 its top was over 0.1 eV lower (about 14% of a typical barrier) in 24, and that much higher in 11. Only 10 of the lower ones were converged saddles that lead to the products, and those were at most 0.5 eV lower.", "As a test of the program alone, VASP made r²SCAN+rVV10 single points on the same structures for 1099 steps of smaller fragments without spin. Its barriers differed from our DFT code's by a mean 0.004 eV (0.6% of their mean size), and by at most 0.03."], "outcome": "The top is a saddle that was converged on DFT's forces, with a negative curvature along its mode. DFT relaxations from its two sides gave the structures before and after it. Those could stop at 0.05 eV/Å, so either may be a shelf and no true minimum.", "top_above_the_reactants_eV": {"rev-vdW-DF2": -0.04, "r²SCAN+rVV10": -0.08, "optB88-vdW": -0.01, "RPBE": 0.03, "range": "0.11 eV, of values near zero (0.07 eV without RPBE)"}, "reaction_energy_eV": {"rev-vdW-DF2": -0.19, "r²SCAN+rVV10": -0.26, "optB88-vdW": -0.17, "RPBE": -0.27, "range": "0.10 eV, 45% of their mean size (0.09 eV without RPBE)", "signs": "agree"}, "rates": {"about": "By transition-state theory, at kT/h over the highest in free energy of the top and the two sides, with no tunnelling, diffusion or count of equivalent paths. Where two fragments meet, a constant is per site, and is to be multiplied by both coverages. The adsorbate's atoms vibrate harmonically on a rigid slab, with imaginary modes and those under 50 cm⁻¹ raised to that, which understates the entropy of what is loosely bound.", "°C": [200, 300, 400], "forward": {"rev-vdW-DF2_zero_point_change_to_the_top_eV": -0.01, "rev-vdW-DF2_prefactor_over_the_top_at_300_°C_per_s": "1.9e+12", "log10_rate_constant_per_s": {"rev-vdW-DF2": [12.8, 12.7, 12.7], "r²SCAN+rVV10": [13.0, 13.0, 12.9], "optB88-vdW": [12.5, 12.5, 12.4], "RPBE": [12.1, 12.1, 12.1], "range": [0.9, 0.9, 0.8], "range_without_RPBE": [0.5, 0.5, 0.5]}}, "backward": {"rev-vdW-DF2_zero_point_change_to_the_top_eV": -0.01, "rev-vdW-DF2_prefactor_over_the_top_at_300_°C_per_s": "8.9e+11", "log10_rate_constant_per_s": {"rev-vdW-DF2": [10.4, 10.7, 10.9], "r²SCAN+rVV10": [9.9, 10.4, 10.6], "optB88-vdW": [10.4, 10.6, 10.8], "RPBE": [8.8, 9.4, 9.7], "range": [1.6, 1.3, 1.2], "range_without_RPBE": [0.5, 0.3, 0.3]}}}, "in_rev-vdW-DF2": {"apart": {"Al(C2H5)(CH3)*": "Al to 4 Al and 1 Zr", "Al(CH3)*": "Al to 5 Al", "C2H5*": "C to 1 Al"}, "along_the_path": {"before": {"eV_against_the_top_on_the_structures_mesh": -0.02, "parting_Al1–C2_Å": 2.21, "bonded": "Al to 3 Al and 1 Zr; C to 1 Al"}, "top": {"eV_against_the_top_on_the_structures_mesh": 0.0, "parting_Al1–C2_Å": 2.54, "bonded": "Al to 4 Al and 1 Zr; C to 1 Al"}, "after": {"eV_against_the_top_on_the_structures_mesh": -0.05, "parting_Al1–C2_Å": 3.3, "bonded": "Al to 3 Al and 1 Zr; C to 1 Al"}}, "at_the_top": {"bonds_to_the_slab_Å": {"Al1–Al(s)": [2.74, 2.85, 3.08, 3.12], "Al1–Zr(s)": [2.74], "C2–Al(s)": [2.1]}, "own_bonds_Å": {"Al1–C2": 2.54, "C2–C5": 1.53, "Al1–C9": 1.98}, "bader_charge_e": -0.65, "bader_charges_e": {"Al1": 0.86, "C2": -0.76, "C5": 0.03, "C9": -0.72}, "work_function_eV": {"clean": 4.21, "with_it": 4.07}, "d_band_centre_of_the_bonded_atoms_when_clean_eV": 1.24, "largest_move_of_a_slab_atom_Å": 0.28, "wavenumbers_cm-1": "67i 56i 52 68 97 115 142 154 197 215 258 386 528 604 627 662 866 926 976 1150 1176 1192 1366 1383 1393 1406 1420 1442 2892 2902 2927 2933 2953 2971 2991 3018", "structure_Å": "Al1 0.00 0.00 1.22; C2 2.39 -0.26 2.05; H3 1.73 -0.96 2.61; H4 3.35 -0.80 2.05; C5 2.55 1.06 2.80; H6 1.61 1.65 2.84; H7 3.29 1.71 2.31; H8 2.88 0.91 3.85; C9 -0.79 -0.13 3.03; H10 -0.08 -0.44 3.81; H11 -1.61 -0.85 3.00; H12 -1.22 0.84 3.33; Zr(s) -0.27 0.26 -1.50; Al(s) -0.75 2.75 0.03; Al(s) -2.77 0.74 -0.02; Al(s) 2.41 -0.26 -0.05; Al(s) 0.30 -2.38 -0.33"}}, "notes": ["In rev-vdW-DF2, r²SCAN+rVV10 the top lies below the reactants or the products, so the barrier is only the rise to the higher of those."], "run_times": ["a search for a fragment's poses with the learned potential PET-MAD (96 atoms): 1,121 s on 16 vCPUs (Intel Xeon).", "a search for a step's saddles with the learned potential PET-MAD (96 atoms): 1,086 s on 16 vCPUs (Intel Xeon).", "rev-vdW-DF2 search for a saddle and its ends in our DFT code, with the learned potential PET-MAD choosing the steps, 2 runs (96 atoms): 153 to 215 s each on 16 vCPUs (AMD EPYC).", "rev-vdW-DF2 relaxation of a slab in our DFT code (84 atoms): 34 s on 16 vCPUs (Intel Xeon).", "rev-vdW-DF2 single point on a slab in our DFT code, with a search for lower electronic states, 3 runs (84 to 96 atoms): 63 to 272 s each on 16 vCPUs (AMD EPYC, Intel Xeon).", "r²SCAN+rVV10 single point on a slab in our DFT code, with a search for lower electronic states, 2 runs (84 to 96 atoms): 99 to 126 s each on 16 vCPUs (AMD EPYC).", "optB88-vdW single point on a slab in our DFT code, with a search for lower electronic states, 2 runs (84 to 96 atoms): 56 to 71 s each on 16 vCPUs (AMD EPYC, Intel Xeon).", "RPBE single point on a slab in our DFT code, with a search for lower electronic states, 2 runs (84 to 96 atoms): 28 to 31 s each on 16 vCPUs (AMD EPYC).", "searches for saddles and their ends with a learned potential, and not DFT (96 atoms): 15 s on one shared H100.", "rev-vdW-DF2 force constants of an adsorbate by finite differences in our DFT code, 2 runs (96 atoms): 372 to 883 s each on 16 vCPUs (AMD EPYC, Intel Xeon)."]}